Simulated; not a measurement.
{"formula": "FeCr2IrO8", "space_group": "Cmmm", "property": "Bader charges", "method": {"name": "r²SCAN+U (U = 2.5 eV on Fe and 1 eV on Cr), with Bader's analysis of the density", "program": "our DFT code", "known_error": "In our tests on over 100 crystals, our DFT code's and VASP's mean charges of an element differed by 0.01 e in the median, and by about 0.3 e at most, in perchlorates, where our DFT code's match a calculation with all the electrons."}, "notes": ["Sites are numbered by element in the order of the structure's list, and are given only where an element's atoms differ by 0.05 e or more.", "A Bader charge is not an oxidation state: in a salt it's usually smaller, and in an alloy it also counts how the atoms share the space.", "Our own script averages the atoms' charges, and gives any maximum of the density on a bond between two like atoms of a non-metal or metalloid to those atoms.", "Electrons between the atoms, as in an electride, count as an atom's unless the density has a maximum there.", "The values leave out spin–orbit coupling.", "The remaining notes are on the crystal's structure and ground state.", "The magnetic orders were compared without spin–orbit coupling, which is strong on Ir, and can change which is lowest.", "r²SCAN+U can choose the wrong magnetic order, or give one to a crystal that really has none."], "caution": "The crystal's structure or ground state is in some doubt; see the notes after the results.", "structure": {"cell": {"a": 6.337, "b": 6.371, "c": 5.968}, "sites": [["Fe", "2a", 0, 0, 0], ["Cr", "4l", 0, 0.5, 0.2448], ["Ir", "2d", 0, 0, 0.5], ["O", "4g", 0.3093, 0, 0], ["O", "4h", 0.3037, 0, 0.5], ["O", "8n", 0, 0.2035, 0.2582]], "relaxed_in": "r²SCAN+U (U = 2.5 eV on Fe and 1 eV on Cr)", "starting_structure": "a calculated one from the Alexandria database"}, "values": {"mean_charges_e": {"Fe": 1.95, "Cr": 2.05, "Ir": 2.15, "O": -1.03}, "charges_of_unlike_sites_e": {"O1": -1.08, "O2": -1.0, "O3": -1.01}, "mean_basin_volumes_Å3": {"Fe": 7.4, "Cr": 7.0, "Ir": 10.8, "O": 11.0}}, "ground_state": {"method": "r²SCAN+U", "program": "our DFT code", "energy_above_hull_meV_per_atom": 40, "magnetic_order": "ferrimagnetic"}, "notes_on_the_results": {"notes": ["The remaining notes are on the crystal's structure and ground state.", "The crystal comes out as a metal with its U, which suits insulators: a U favours moments, and an order of charges or orbitals that would open a gap can be missed."]}, "run_times": {"this_property": ["Our DFT code, r²SCAN+U single point with Bader charges (12 atoms, 720 k-points, spin-polarised): 34 s on 16 vCPUs (AMD EPYC)."]}}